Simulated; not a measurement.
{"formula": "Mg2Ag5Au", "space_group": "Pbam", "property": "plasma frequency and Fermi velocity", "method": {"name": "r²SCAN", "program": "The DFT code and BoltzTraP2 26.3.1", "known_error": "In our tests on 28 metals, its plasma frequencies missed the measured ones by 13% in the median and were mostly too high, most of all in the magnets Fe and FeSn, at 1.7 and 2.6 times the measured."}, "notes": ["BoltzTraP2 interpolated the bands from 16576 irreducible k-points. The sums over the Fermi surface are at 300 K, without spin–orbit coupling. The plasma frequency is Drude's, unscreened. All electrons are taken to have one mean free path λ, which isn't calculated. Correlations that make electrons heavier are left out."], "values": {"plasma_frequency_eV": 7.57, "rms_fermi_velocity_1e5_m_per_s": 11.8, "resistivity_times_mean_free_path_1e-16_ohm_m2": 10.5, "lowest_plasma_frequency_eV": 7.45, "highest_plasma_frequency_eV": 7.69, "resistivity_times_mean_free_path_along_best_axis_1e-16_ohm_m2": 10.2, "resistivity_times_mean_free_path_along_worst_axis_1e-16_ohm_m2": 10.8}, "structure": {"cell": {"a": 5.833, "b": 11.682, "c": 4.091}, "sites": [["Mg", "4g", 0.2331, 0.3798, 0], ["Ag", "2b", 0, 0, 0.5], ["Ag", "4g", 0.2345, 0.1288, 0], ["Ag", "4h", 0.0152, 0.7498, 0.5], ["Au", "2d", 0, 0.5, 0.5]], "relaxed_in": "r²SCAN", "starting_structure": "a calculated one from the Alexandria database"}, "ground_state": {"method": "r²SCAN", "program": "dft", "energy_above_hull_meV_per_atom": 25, "magnetic_order": "none"}, "notes_on_the_results": {"notes": ["The plasma frequency is 7.69 eV along b, 7.57 along a and 7.45 along c, with a root mean square of 7.57. On their own k-mesh, these sums have 0.27 states per eV and atom at the Fermi level.", "The resistivity times λ is 10.2 × 10⁻¹⁶ Ω m² along b, 10.4 along a and 10.8 along c, with a harmonic mean of 10.5."]}, "run_times": {"this_property": ["r²SCAN single point with band energies, 55 runs (16 atoms, 180 k-points): from 22 s (bands at 56 k-points) to 97 s (bands at 320 k-points) on 16 vCPUs, summing to 60 min.", "BoltzTraP2, band interpolation and Boltzmann transport, 5 runs (16 atoms): from 16 s (7 bands, 56 irreducible k-points) to 49 s (10 bands, 2,208 irreducible k-points) on 4 vCPUs (AMD EPYC), summing to 2.2 min.", "BoltzTraP2, band interpolation and Boltzmann transport, 2 runs (16 atoms, 10 bands): 2.5 min (6,128 irreducible k-points) and 17 min (16,576 irreducible k-points) on 32 vCPUs (AMD EPYC).", "Together these used 27 vCPU-hours."]}}